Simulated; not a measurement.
{"formula": "La2NF2", "space_group": "P-3m1", "property": "optical response and colour of a metal", "method": {"name": "r²SCAN+rVV10", "program": "dft", "known_error": "In our tests on 21 metals, its reflectance near 633 nm missed the measured one by 4 percentage points in the median, but by 19 to 28 in copper, TiN and AuAl₂, and in an earlier test by 38 in VN."}, "notes": ["The spectrum is that of independent particles, without local fields or spin–orbit coupling. The free electrons' damping isn't calculated, but taken as 0.1 eV. The transitions between bands are smeared by 0.1 eV, and their lifetimes, which would smooth peaks and dips, are left out.", "A reflectance is a flat surface's at normal incidence, and the colour is that of its mirror reflection in daylight. They and ε are means over polarisations. The film is free-standing and has that mean ε, and the sunlight is AM1.5G. The sphere is far smaller than the wavelength, and a value for a range is a mean over photon energy. The dip is the lowest clear local minimum from 390 to 750 nm, and its place is only rough.", "r²SCAN+rVV10 misplaces the f levels of La, so the transitions from or to them are unreliable.", "The lowest plasmon is taken as the first energy at which ε₁ rises through zero with an ε₂ under 2, or under 5 if that zero is sharp. The strongest peak of energy loss can lie far higher."], "caution": "The crystal's structure or ground state is in some doubt; see the notes after the results.", "values": {"unscreened_plasma_energy_of_free_electrons_eV": 3.42, "least_unscreened_plasma_energy_over_polarisations_eV": 1.37, "polarisation_of_plasmon_and_onset": "across c", "lowest_plasmon_eV": 1.93, "interband_onset_eV": 0.49, "width_of_clear_window_above_plasmon_eV": 0.57, "reflectance_percent": {"450 nm": 14, "550 nm": 8, "633 nm": 17, "650 nm": 22}, "permittivity_at_633_nm": {"ε1": 1.0, "ε2": 2.3}, "dip_in_reflectance": {"wavelength_nm": 560, "reflectance_percent": 8}, "interband_ε2": {"0.5 eV": 0.78, "0.75 eV": 1.9, "1 eV": 2.7, "1.25 eV": 2.4, "1.5 eV": 2.4, "2 eV": 1.9, "3 eV": 1.5, "5 eV": 3.8}, "colour_CIELAB": {"L*": 37, "a*": 15, "b*": -10, "C*": 18}, "sunlight_absorbed_by_an_opaque_piece_percent": 64, "daylight_through_a_10_nm_film_percent": 84, "width_of_hyperbolic_range_eV": 1.11, "absorption_of_a_small_sphere_in_water_um2_per_um3": {"400 to 700 nm": 11, "700 to 1350 nm": 26}, "mean_interband_ε2_from_800_to_2500_nm": 2.2}, "structure": {"cell": {"a": 3.797, "c": 6.767}, "sites": [["La", "2d", "1/3", "2/3", 0.2113], ["N", "1a", 0, 0, 0], ["F", "2d", "1/3", "2/3", 0.6079]], "relaxed_in": "r²SCAN+rVV10", "starting_structure": "a calculated one, made by putting other elements into a structure from the Materials Project or the Crystallography Open Database and relaxing it with the learned potential PET-OMat"}, "ground_state": {"method": "r²SCAN+rVV10", "program": "dft", "energy_above_hull_meV_per_atom": 80, "magnetic_order": "none"}, "notes_on_the_results": {"notes": ["The free electrons' plasma energy is 3.42 eV (4.1 across c and 1.4 along c). The plasmon is given for light polarised across c, where the crystal conducts best. With the transitions between bands, the lowest plasmon lies at 1.93 eV, where that polarisation's ε₁ rises through zero and ε₂, with the free electrons' part, is 1.2. By axis, the lowest plasmons are: 1.93 eV across c and 0.47 eV along c.", "Up to 8 eV, the mean ε₂ of the transitions between bands has local peaks of 3.0 at 1.8 eV, 2.1 at 2.8 eV and 3.8 at 5.0 eV. For light polarised across c, the ε₂ of the transitions between bands first reaches 1 at 0.49 eV. It stays under 1 from the plasmon up to 2.50 eV, which is a clear window of 0.57 eV.", "At 633 nm, depending on the polarisation, it reflects 14% across c and 23% along c, a contrast of 8 points by the unrounded values.", "Between 0.5 and 5 eV, a small sphere of it in water absorbs with its most prominent peak at 1.48 eV, where its cross-section for each volume is 56 μm² per μm³ and ε is −3.2 + 1.9i for the polarisation that absorbs most. The sphere's plasmon needs ε₁ near −3.5 and a small ε₂.", "From 0.52 eV to 1.63 eV the crystal is hyperbolic: ε₁ is negative for one polarisation and positive for another, and in both larger in size than ε₂. The loss matters least at 0.68 eV, where ε is −28 + 7.4i across c and 4.9 + 1.3i along c. Its lower end is set by the positive ε₁, and just beyond it ε is 1.5 + 1.6i along c. Its upper end is set by the negative ε₁, and just beyond it ε is −1.6 + 1.6i across c.", "The remaining notes are on the crystal's structure and ground state.", "The crystal's relaxation moved far from the starting structure.", "The crystal's strongest bonds, judged by their lengths, formed layers before its relaxation, and now form a three-dimensional network."]}, "run_times": {"this_property": ["r²SCAN+rVV10 single point with independent-particle optics (5 atoms, 972 k-points, 71 bands, k·p interpolation between the k-points): 45 s on 4 vCPUs (AMD EPYC)."]}}